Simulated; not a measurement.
{"formula": "Pa5PuN6", "space_group": "C2/m", "property": "magnetic ground state among collinear orders", "method": {"name": "r²SCAN", "program": "dft", "known_error": "On compounds of Ce, Yb and the actinides in our tests, it told rightly whether a magnet has a net moment or is an antiferromagnet in 29 of 41, and gave moments to 30 of 43 that have no magnetic order."}, "notes": ["The moments are spins alone, and a site's is that within a sphere whose radius is about 0.4 of its atom's shortest bond.", "The values with spin–orbit coupling rest on a further run, with no atom moved and the spins started along c. All the others leave it out. A small change in an actinide's spin doesn't show that the coupling matters little.", "The polarisation is averaged over about 0.1 eV.", "Few compounds of Pa have been made, so a missing competing phase is likelier than usual.", "A partly filled 5f shell has several states in r²SCAN, and a calculation can end in one that is up to 0.1 eV per atom above the lowest, with another gap and another ranking of the magnetic orders. In our tests, r²SCAN's volumes for metals with moments on plutonium ran from 6% too small to 10% too large.", "The moments on plutonium are the spins alone, without the orbital moment, which opposes the spin and is usually as large or larger. The real moments on plutonium, and their order, may be quite different, and in many such metals they vanish. With five 5f electrons plutonium's real moment is about 1 μB at most, and with six it is zero, so a larger spin here doesn't mean a larger real moment.", "DFT can miss strong correlation in the 5f bands of protactinium and plutonium, so the real states at the Fermi level may be quite different.", "r²SCAN can give a metal moments that are too large, or that the real one lacks, and can choose the wrong order."], "caution": "Some of these results are doubtful; see the notes after them.", "structure": {"cell": {"a": 6.063, "b": 10.495, "c": 6.048, "beta": 109.51}, "sites": [["Pa", "2a", 0, 0, 0], ["Pa", "4g", 0, 0.3356, 0], ["Pa", "4h", 0, 0.1674, 0.5], ["Pu", "2d", 0, 0.5, 0.5], ["N", "4i", 0.2409, 0, 0.75], ["N", "8j", 0.2432, 0.1694, 0.2443]], "relaxed_in": "r²SCAN", "starting_structure": "a calculated one from the Alexandria database"}, "values": {"magnetic_order": "ferromagnetic", "kind_of_order_is_decided_in_this_method": true, "net_moment_μB_per_formula_unit": 4.64, "magnetisation_T": 0.3, "site_moments_μB": {"Pu": 4.27}, "spin_polarisation_at_fermi_level_percent": 8, "with_spin_orbit": {"sizes_of_spin_moments_μB": {"Pu": 4.01}, "net_spin_moment_μB_per_formula_unit": 4.28}, "without_it_on_the_same_k_points": {"sizes_of_spin_moments_μB": {"Pu": 4.25}, "net_spin_moment_μB_per_formula_unit": 4.47}, "list_of_orders": [{"order": "parallel spins", "energy_meV_per_magnetic_atom": 0}, {"order": "spins opposed in half of the Pu–Pu pairs at 6.06 Å and none at 6.99 Å", "energy_meV_per_magnetic_atom": 7.2}, {"order": "spins opposed in 3/4 of the Pu–Pu pairs at 6.06 Å and all at 6.99 Å", "energy_meV_per_magnetic_atom": 11.7}, {"order": "spins opposed in 3/4 of the Pu–Pu pairs at 6.06 Å and none at 6.99 Å", "energy_meV_per_magnetic_atom": 17.1}]}, "ground_state": {"method": "r²SCAN", "program": "dft", "energy_above_hull_meV_per_atom": 7}, "notes_on_the_results": {"notes": ["By their coarse meshes of k-points, the list's energies can be several meV off.", "This is the lowest state found from seven collinear starts. The list's distances and energies, per Pu, are from rougher runs with fewer k-points, on the structure relaxed from parallel spins. With the two compared states relaxed and with the full k-points, the best other state lies 5.6 meV per Pu higher. The list leaves out further states, from +18.9 up."]}}